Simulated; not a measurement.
{"formula": "AlIrF6", "space_group": "R-3", "property": "lattice thermal conductivity", "of": {"temperature_K": 600}, "method": {"name": "the phonons' Boltzmann equation with three-phonon, four-phonon and isotope scattering, and wave-like tunnelling between branches, on forces from r²SCAN", "program": "The DFT code, phono3py 4.13 and FourPhonon 1.3, with our own scripts for the force constants", "known_error": "In our test of r²SCAN near 300 K on 44 crystals that are bonded in three dimensions, it lay typically 13% above single crystals' measured values and 50% above polycrystals', and one in ten was off by a factor of 2."}, "notes": ["The crystal is taken as perfectly ordered, and any mixing of its elements on one kind of site, as in a solid solution, would usually lower the conductivity, and greatly if their masses differ widely.", "The conductivity is a mean over directions, for the perfect lattice as it is at 0 K, whether or not that survives to this temperature.", "The force constants were fitted to the forces in 170 randomly displaced supercells, with Born charges found by perturbation theory with r²SCAN.", "The strongest bonds set the cubic forces' share, which says little of a loosely held atom.", "The carriers' medians are weighted by the heat that each mode carries, and that of the free path needn't be the product of the other two. These medians follow whichever modes still carry the heat, so more scattering can raise them.", "Branches are counted from the lowest at each wavevector.", "The phonons' mesh has 1,089 wavevectors, and a listed mode's share of the heat is that of all its equivalent wavevectors together. The modes nearest Γ also stand for the longer waves that the mesh misses, so their shares, and those of the lowest frequencies, depend on the mesh.", "Tunnelling between branches is in the conductivity, and is left out of the shares of the heat and of the medians.", "Wavevectors q are in the reciprocal axes of the conventional cell.", "The values leave out spin–orbit coupling.", "The remaining notes are on the crystal's structure and ground state.", "In our tests on compounds of Rh, Ir, Pd, Pt or Au with oxygen or a halogen, the gap in r²SCAN was typically 30 to 50% narrower than HSE06's, which may itself be too wide.", "With spin–orbit coupling a gap in r²SCAN is usually too narrow, so it needn't be nearer the real one than the gap without."], "structure": {"cell": {"a": 4.876, "c": 13.167}, "sites": [["Al", "3a", 0, 0, 0], ["Ir", "3b", 0, 0, 0.5], ["F", "18f", 0.0216, 0.3722, 0.7454]], "relaxed_in": "r²SCAN", "starting_structure": "a calculated one from the Alexandria database"}, "values": {"conductivity_W_per_m_K": 8.4, "conductivity_by_axis_W_per_m_K": {"a": 7.6, "b": 7.6, "c": 10}, "isotopically_pure_conductivity_W_per_m_K": 8.4, "conductivity_in_100_nm_grains_W_per_m_K": 6.3, "conductivity_by_axis_within_one_100_nm_grain_W_per_m_K": {"a": 5.8, "b": 5.8, "c": 7.5}, "frequency_below_which_heat_is_carried_in_100_nm_grains_cm-1": {"50%": 80, "90%": 264}, "percent_of_heat_by_the_lowest_three_branches_in_100_nm_grains": 81, "lattice_thermal_diffusivity_mm2_per_s": 2.5, "isochoric_heat_capacity_MJ_per_m3_K": 3.41, "heat_carriers": {"median_free_path_nm": 23, "median_speed_km_per_s": 3.6, "median_lifetime_ps": 5.9, "percent_of_heat_capacity_that_carries_half_the_heat": 1.5}, "frequency_below_which_heat_is_carried_cm-1": {"50%": 67, "90%": 217}, "percent_of_heat_by_frequency_cm-1": {"0 to 50": 36, "50 to 100": 39, "100 to 150": 10, "150 to 200": 3, "200 to 250": 4, "250 to 300": 2, "300 to 350": 1, "350 to 400": 1, "over 400": 5}, "percent_of_heat_by_branch": {"1": 38, "2": 30, "3": 18, "4": 1, "5": 1, "6": 2, "7 to 24": 11}, "modes_that_carry_the_most_heat": [{"branch": 1, "at": "q = (1/11, 0, 0)", "equivalent_wavevectors": 6, "frequency_cm-1": 17, "speed_km_per_s": 4.0, "lifetime_ps": 58, "percent_of_heat": 4.8}, {"branch": 2, "at": "q = (1/11, 0, 0)", "equivalent_wavevectors": 6, "frequency_cm-1": 24, "speed_km_per_s": 5.0, "lifetime_ps": 33, "percent_of_heat": 4.4}, {"branch": 2, "at": "q = (0, 1/11, 1/3)", "equivalent_wavevectors": 6, "frequency_cm-1": 29, "speed_km_per_s": 4.2, "lifetime_ps": 32, "percent_of_heat": 3.0}, {"branch": 3, "at": "q = (1/11, 0, 0)", "equivalent_wavevectors": 6, "frequency_cm-1": 33, "speed_km_per_s": 5.5, "lifetime_ps": 17, "percent_of_heat": 2.7}, {"branch": 1, "at": "q = (0, 1/11, 1/3)", "equivalent_wavevectors": 6, "frequency_cm-1": 23, "speed_km_per_s": 2.7, "lifetime_ps": 43, "percent_of_heat": 1.7}, {"branch": 1, "at": "q = (1/11, 1/11, 0)", "equivalent_wavevectors": 6, "frequency_cm-1": 25, "speed_km_per_s": 2.9, "lifetime_ps": 40, "percent_of_heat": 1.4}, {"branch": 1, "at": "q = (1/11, 0, 1/3)", "equivalent_wavevectors": 6, "frequency_cm-1": 22, "speed_km_per_s": 2.1, "lifetime_ps": 51, "percent_of_heat": 1.2}, {"branch": 1, "at": "q = (2/11, 0, 0)", "equivalent_wavevectors": 6, "frequency_cm-1": 34, "speed_km_per_s": 3.9, "lifetime_ps": 19, "percent_of_heat": 1.2}], "heat_capacity_weighted_anharmonic_linewidth_percent_of_frequency": 3.2, "cubic_forces_at_classical_thermal_displacements_percent_of_harmonic": 23, "four_phonon_percent_of_heat_carrying_phonons_scattering": 11, "tunnelling_percent_of_conductivity": 6}, "ground_state": {"method": "r²SCAN", "program": "dft", "energy_above_hull_meV_per_atom": 38, "magnetic_order": "none"}, "notes_on_the_results": {"notes": ["The conductivity would be 12% higher without four-phonon scattering, and 1% lower in the relaxation-time approximation.", "Our own correction for the longest sound waves, which phono3py's mesh samples poorly, gives 9% of the conductivity.", "The grains' walls are taken to scatter every phonon. The conductivity in grains includes 0.52 W/(m K) of tunnelling, which was calculated again with the walls' scattering added to the modes' widths. The values by axis within one grain include tunnelling.", "Tunnelling isn't calculated again for the mean values without four-phonon scattering and with one isotope of each element, but is held at 0.52 W/(m K).", "By the fitted force constants, the lowest optical mode at Γ is 168 cm⁻¹, with 100% of its kinetic energy on F; and the lowest mode of the waves that double the cell, at q = (0, 1/2, 1), is 89 cm⁻¹, with 69% of its kinetic energy on Ir and 25% on F. A mode can be low because its atoms are heavy, so these shares needn't show which atom is held most loosely.", "A separate calculation of its harmonic spectrum, by frozen waves, found no imaginary mode at its own wavevectors."]}, "run_times": {"this_property": ["Drawing of randomly displaced supercells: 1 s on 4 vCPUs (AMD EPYC).", "r²SCAN single point, 174 runs: from 6 s (24 atoms, 12 k-points) to 28 s (40 atoms, 12 k-points) on 4 vCPUs (AMD EPYC), summing to 40 min.", "r²SCAN DFPT permittivity and Born charges with their ground state (8 atoms, 196 k-points, further k-points of its own for the field's response): 10 s on 16 vCPUs (AMD EPYC).", "phono3py and FourPhonon, phonon Boltzmann transport with three-phonon scattering and randomly sampled four-phonon processes, after a fit of force constants to given forces (8 atoms, 1,089 three-phonon q-points): 3.6 min on 16 vCPUs (AMD EPYC).", "Together these used 3.7 vCPU-hours."]}}